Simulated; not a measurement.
{"formula": "Ba2MgCu3Sn4", "space_group": "P-4m2", "property": "electric field gradients and quadrupole couplings", "method": {"name": "r²SCAN", "program": "dft", "known_error": "In our tests on 74 crystals, 83 quadrupole couplings of various elements lay typically 10% from the measured ones, and within 25% four times in five, though small ones can be far off."}, "notes": ["Spin–orbit coupling is left out, which can move the gradients at and beside Sn. In our tests it moved some heavy elements' by next to nothing, and Bi's in Bi₂Se₃ by over half."], "caution": "Some of these results are doubtful; see the notes after them.", "values": {"sites": null}, "structure": {"cell": {"a": 4.662, "c": 11.375}, "sites": [["Ba", "2g", 0, 0.5, 0.253], ["Mg", "1a", 0, 0, 0], ["Cu", "1b", 0.5, 0.5, 0], ["Cu", "2g", 0, 0.5, 0.6247], ["Sn", "1c", 0.5, 0.5, 0.5], ["Sn", "1d", 0, 0, 0.5], ["Sn", "2g", 0, 0.5, 0.8608]], "relaxed_in": "r²SCAN", "starting_structure": "a calculated one from the Alexandria database"}, "ground_state": {"method": "r²SCAN", "program": "dft", "energy_above_hull_meV_per_atom": 69, "magnetic_order": "none"}, "notes_on_the_results": {"notes": ["The gradients are for atoms at rest. Vzz is the tensor's principal value of largest size, in 10²¹ V/m², and η its asymmetry. C_Q is the size of eQVzz/h, for ⁶³Cu, which has spin 3/2 and Q = −220 mb (Stone, IAEA, INDC(NDS)-0833, 2021). A site's number counts its element's sites in the structure's order. None is given as a value, since a gradient at Cu didn't settle.", "The gradient at Cu1 didn't settle, since its Vzz of about −0.22 changes by 0.12 on a coarser mesh of k-points.", "At Cu2, Vzz = −1.20 along c (towards a neighbouring Sn) and η = 0.18, so ⁶³Cu has C_Q = 6.39 MHz and its NQR line at 3.21 MHz. A coarser mesh of k-points changes it by 7%.", "By Löwdin's projections, Cu2's d orbitals hold 9.73 electrons, and dxy + dx²−y² − (dxz + dyz)/2 − dz² is −0.01, with z along the axis of Vzz. These counts move charge from anions to cations, so they compare only between sites with like neighbours, and to about 0.03 electron. A positive imbalance makes Vzz more positive, but uneven p orbitals, which aren't counted, often outweigh it.", "Vzz at other sites: Ba +5.53, Mg −0.59, Sn1 −16.6, Sn2 −18.1, Sn3 −8.13.", "At another element's site that isn't called unsure, a coarser mesh of k-points may change the gradient by up to a quarter, or by 0.04 × 10²¹ V/m² where it is small."]}, "run_times": {"this_property": ["r²SCAN single point with electric field gradients, 2 runs (10 atoms): 20 s (768 k-points) and 32 s (1,620 k-points) on 16 vCPUs (AMD EPYC).", "r²SCAN single point (10 atoms, 384 k-points): 33 s on 4 vCPUs (AMD EPYC).", "Together these used 16 vCPU-minutes."]}}